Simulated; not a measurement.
{"formula": "Ba2IrZn2", "space_group": "C2/m", "property": "plasma frequency and Fermi velocity", "method": {"name": "r²SCAN", "program": "The DFT code and BoltzTraP2 26.3.1", "known_error": "In our tests on 28 metals, its plasma frequencies missed the measured ones by 13% in the median and were mostly too high, most of all in the magnets Fe and FeSn, at 1.7 and 2.6 times the measured."}, "notes": ["BoltzTraP2 interpolated the bands from 551 irreducible k-points. The sums over the Fermi surface are at 300 K, without spin–orbit coupling. The plasma frequency is Drude's, unscreened. All electrons are taken to have one mean free path λ, which isn't calculated. Correlations that make electrons heavier are left out."], "values": {"plasma_frequency_eV": 2.45, "rms_fermi_velocity_1e5_m_per_s": 3.6, "resistivity_times_mean_free_path_1e-16_ohm_m2": 33.1, "lowest_plasma_frequency_eV": 2.19, "highest_plasma_frequency_eV": 2.71, "resistivity_times_mean_free_path_along_best_axis_1e-16_ohm_m2": 28.2, "resistivity_times_mean_free_path_along_worst_axis_1e-16_ohm_m2": 39.0}, "structure": {"cell": {"a": 12.259, "b": 4.289, "c": 12.332, "beta": 114}, "sites": [["Ba", "4i", 0.0889, 0, 0.383], ["Ba", "4i", 0.2974, 0, 0.8743], ["Ir", "4i", 0.4298, 0, 0.189], ["Zn", "4i", 0.034, 0, 0.903], ["Zn", "4i", 0.3683, 0, 0.3556]], "relaxed_in": "r²SCAN", "starting_structure": "a calculated one from the Alexandria database"}, "ground_state": {"method": "r²SCAN", "program": "dft", "energy_above_hull_meV_per_atom": 61, "magnetic_order": "none"}, "notes_on_the_results": {"notes": ["The plasma frequency is 2.71 eV normal to the bc plane, 2.41 along c and 2.19 along b, with a root mean square of 2.45. On their own k-mesh, these sums have 0.52 states per eV and atom at the Fermi level.", "The resistivity times λ is 28.2 × 10⁻¹⁶ Ω m² at 11° from a, 34.0 at 11° from the normal to the ab plane and 39.0 along b, with a harmonic mean of 33.1."]}, "run_times": {"this_property": ["r²SCAN single point with band energies, 5 runs (10 atoms, 180 k-points): from 14 s (bands at 82 k-points) to 33 s (bands at 320 k-points) on 16 vCPUs (AMD EPYC), summing to 2.1 min.", "BoltzTraP2, band interpolation and Boltzmann transport, 3 runs (10 atoms): from 4 s (5 bands, 82 irreducible k-points) to 5 s (6 bands, 551 irreducible k-points) on 4 vCPUs (AMD EPYC), summing to 13 s.", "Together these used 34 vCPU-minutes."]}}